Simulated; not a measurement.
{"formula": "CdCr2O4", "space_group": "Fd-3m", "property": "the optical frequencies, with the atoms that move in each", "method": {"name": "lattice dynamics at Γ, starting from the crystal as relaxed in optB88-vdW", "program": "VASP 6.6.1", "run_in": "optB88-vdW", "as_run": ["VASP calculated the vibrations at Γ from displacements in optB88-vdW, for the relaxed crystal, in its magnetic order and averaged over that order's domains."], "in_general": "The harmonic frequencies at the zone centre of the primitive cell are calculated in the ground state's own method and magnetic order, for a metal or an insulator. They leave out the longitudinal shift, anharmonicity and the rest of the zone, so they can't show that a crystal is stable. Against 15 or more crystals' measurements, r²SCAN's and HSE06's highest frequency was typically 2 or 3% off, more if soft. Our DFT code gives the force constants, or VASP the forces on displaced atoms, from which our own scripts take them. The scripts impose the crystal's symmetry and the acoustic sum rule, and find the modes."}, "notes": ["VASP calculated the vibrations at Γ from displacements in optB88-vdW, for the relaxed crystal, in its magnetic order and averaged over that order's domains."], "values": {"lowest_optical_vibration_at_Γ_in_cm⁻¹": 127, "highest_vibration_at_Γ_without_the_longitudinal_shift_in_cm⁻¹": 657}, "structure": {"origin_choice": 2, "cell": {"a": 8.643}, "sites": [["Cd", "8a", 0.125, 0.125, 0.125], ["Cr", "16d", 0.5, 0.5, 0.5], ["O", "32e", 0.2686, 0.2686, 0.2686]], "relaxed_in": "optB88-vdW", "starting_structure": "a measured one from the Crystallography Open Database"}, "notes_on_the_results": {"notes": ["Optical vibrations at Γ in cm⁻¹, each with the element that has the largest share of its kinetic energy: 127 (×3, 96% Cd), 137 (×3, 50% Cd), 189 (×3, 75% Cr), 275 (×2, 98% Cr), 332 (×3, 81% Cr), 386 (×3, 100% O), 400 (×3, 75% O), 418 (96% Cr), 422 (×2, 100% O), 432 (×2, 98% O), 441 (×3, 66% O), 467 (×3, 98% O), 565 (×3, 98% O), 573 (×3, 84% O), 632 (96% O), 657 (100% O). In a polar crystal these are the transverse frequencies.", "Each element's frequency in cm⁻¹, if one of its atoms moved in every primitive cell, all in step, with the other atoms held, as a root mean square over sites and directions: Cd 156, Cr 313 and O 466. The root mean square of all the frequencies at Γ, with the three acoustic ones as zero, is 395 cm⁻¹."]}, "run_times": {"this_calculation": ["VASP, optB88-vdW forces in one displaced cell for Γ phonons, 11 runs (28 atoms, 75 k-points, spin-polarised): 20 to 34 min each on 16 vCPUs, summing to 4.8 h."]}}